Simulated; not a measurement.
{"formula": "Co3RhIr2", "space_group": "P2_1/m", "property": "relaxed structure and formation energy", "method": {"name": "r²SCAN", "program": "dft", "known_error": "On magnetic metals in our tests, it missed measured formation enthalpies by 0.08 eV per atom and volumes by 2% on average. Its competing phases and elements may have used any of our builds. Put on one zero, their energies agreed within 0.13 meV per atom in nine of ten, but about one magnetic run in fifty ended in another state."}, "notes": ["A learned potential took the relaxation's first steps, and DFT finished it. No distortion of lower symmetry was looked for, except any that an order of spins or orbitals brings, so the crystal may be unstable against one.", "The values with spin–orbit coupling rest on a further run, with no atom moved and the spins started along c. All the others leave it out.", "The hull is built from a list of measured and predicted phases of these elements, in the same method. Most of those were relaxed by a learned potential and then loosely by DFT, which in a few left the potential's cell as it was.", "In our tests the cohesive energies of 22 transition metals missed by 0.4 eV per atom on average, and a compound carries its elements' errors in proportion.", "The states at the Fermi level are averaged over about 0.1 eV.", "A label such as Co1 counts that element's sites, in the structure's order.", "The formation energy is relative to ferromagnetic fcc Co (lower in r²SCAN than its usual form), fcc Rh and fcc Ir.", "Our list of phases has no other structure of this formula, so none was compared.", "r²SCAN puts the magnetic metals Cr, Fe and Co too low in energy beside many of their compounds, so one that has been made can seem unstable, most of all where that element is among its competing phases. In our tests, the formation energies of CoSb, Co₂P, Zr₂Co, HfCo₂, FeGe, FeSi and Cr₃Si lay about 0.1 to 0.2 eV per atom above measured ones, but those of Pt's alloys with Cr or Fe (CrPt₃, FePt, FePt₃ and Fe₃Pt) lay about as far below.", "r²SCAN can give a metal moments that are too large, or that the real one lacks, and can choose the wrong order."], "caution": "Some of these results are doubtful; see the notes after them.", "structure": {"cell": {"a": 4.604, "b": 2.656, "c": 12.687, "beta": 96.91}, "sites": [["Co", "2e", 0.1384, 0.25, 0.1688], ["Co", "2e", 0.2514, 0.25, 0.4996], ["Co", "2e", 0.3589, 0.25, 0.8321], ["Rh", "2e", 0.5289, 0.25, 0.3339], ["Ir", "2e", 0.7502, 0.25, 0.9993], ["Ir", "2e", 0.9723, 0.25, 0.666]], "relaxed_in": "r²SCAN", "before_relaxation": {"source": "a calculated one from the Alexandria database", "space_group": "P2_1/m", "cell": {"a": 4.624, "b": 2.67, "c": 12.683, "beta": 96.97}, "sites": [["Co", "2e", 0.1376, 0.25, 0.1681], ["Co", "2e", 0.2387, 0.25, 0.499], ["Co", "2e", 0.3581, 0.25, 0.8325], ["Rh", "2e", 0.5297, 0.25, 0.3341], ["Ir", "2e", 0.75, 0.25, 0.999], ["Ir", "2e", 0.9708, 0.25, 0.6679]]}}, "values": {"formation_energy_eV_per_atom": 0.037, "energy_above_hull_meV_per_atom": 50, "cohesive_energy_eV_per_atom": 5.61, "band_gap_eV": 0.0, "states_at_fermi_level_per_eV_per_atom": 0.95, "unenhanced_sommerfeld_coefficient_mJ_per_K2_per_mol_of_atoms": 2.24, "density_g_per_cm3": 14.32, "volume_Å3_per_atom": 12.84, "magnetic_order": "ferromagnetic", "kind_of_order_is_decided_in_this_method": false, "net_moment_μB_per_formula_unit": 8.02, "formation_energy_with_spin_orbit_eV_per_atom": 0.03, "band_gap_with_spin_orbit_eV": 0.0, "states_at_fermi_level_with_spin_orbit_per_eV_per_atom": 0.96, "dimensions_of_bonding": 3, "is_polar": false, "nearest_neighbours_Å": {"Co–Ir": 2.58, "Co–Rh": 2.59}, "neighbours": {"Co1": "5 Ir (2 at 2.58, 2 at 2.62 and 1 at 2.63 Å), 1 Rh at 2.59 Å and 6 Co (2 at 2.65, 2 at 2.66 and 2 at 2.67 Å) [cuboctahedron]", "Co2": "3 Rh at 2.59 Å, 3 Ir (2 at 2.59 and 1 at 2.60 Å) and 6 Co (2 at 2.65, 2 at 2.66 and 2 at 2.67 Å) [cuboctahedron]", "Co3": "4 Ir (1 at 2.59, 1 at 2.61 and 2 at 2.62 Å), 2 Rh at 2.59 Å and 6 Co (2 at 2.65, 2 at 2.66 and 2 at 2.67 Å) [cuboctahedron]", "Rh": "6 Co at 2.59 Å, 4 Ir (2 at 2.65 and 2 at 2.66 Å) and 2 Rh at 2.66 Å [anticuboctahedron]", "Ir1": "6 Co (1 at 2.61, 4 at 2.62 and 1 at 2.63 Å) and 6 Ir (2 at 2.65 and 4 at 2.66 Å) [cuboctahedron]", "Ir2": "6 Co (2 at 2.58, 3 at 2.59 and 1 at 2.60 Å), 4 Rh (2 at 2.65 and 2 at 2.66 Å) and 2 Ir at 2.66 Å [anticuboctahedron]"}, "lowest_mixture_of_other_formulas": [{"formula": "RhIr2", "space_group": "Immm", "share_of_atoms": 0.5, "formation_energy_eV_per_atom": -0.027, "structure_is_from": "Alexandria"}, {"formula": "Co", "share_of_atoms": 0.5}], "energy_above_that_mixture_meV_per_atom": 50}, "notes_on_the_results": {"notes": ["The magnetic order is undecided, since the lowest states are too close to rank with confidence."]}, "run_times": {"relaxation_and_ground_state": ["The learned potential PET-OMat, first guess at the structure, which DFT may not use (12 atoms): 7 s on 4 vCPUs (Intel Xeon).", "r²SCAN single point, 2 runs (12 atoms): 28 s (280 k-points, light settings) and 32 s (70 k-points, spin-polarised) on 4 vCPUs (Intel Xeon).", "r²SCAN single point, 45 runs (spin-polarised): from 16 s (12 atoms, 280 k-points, light settings) to 4.8 min (24 atoms, 168 k-points, light settings) on 16 vCPUs, summing to 48 min.", "r²SCAN relaxation, 6 runs (spin-polarised): from 41 s (12 atoms, 252 k-points, 6 steps) to 2.4 min (24 atoms, 308 k-points, 5 steps) on 16 vCPUs (Intel Xeon), summing to 8.2 min.", "r²SCAN single point with band energies, 2 runs (12 atoms, 616 k-points, spin-polarised): 90 s (bands at 197 k-points) and 93 s (bands at 196 k-points) on 16 vCPUs (Intel Xeon).", "r²SCAN single point with density of states (12 atoms, 154 k-points, 1,232-point k-mesh for the density of states, spin-polarised): 51 s on 16 vCPUs (Intel Xeon).", "r²SCAN+SOC single point with density of states (12 atoms, 154 k-points, 1,232-point k-mesh for the density of states): 3.1 min on 16 vCPUs (Intel Xeon).", "Together these used 17 vCPU-hours."]}}